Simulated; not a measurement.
{"formula": "Ba2AlGe", "space_group": "P2_1/m", "property": "Bader charges", "method": {"name": "r²SCAN, with Bader's analysis of the density", "program": "our DFT code", "known_error": "In our tests on over 100 crystals, our DFT code's and VASP's mean charges of an element differed by 0.01 e in the median, and by about 0.3 e at most, in perchlorates, where our DFT code's match a calculation with all the electrons."}, "notes": ["A Bader charge is not an oxidation state: in a salt it's usually smaller, and in an alloy it also counts how the atoms share the space.", "Our own script averages the atoms' charges, and gives any maximum of the density on a bond between two like atoms of a non-metal or metalloid to those atoms.", "Electrons between the atoms, as in an electride, count as an atom's unless the density has a maximum there."], "caution": "The crystal's structure or ground state is in some doubt; see the notes after the results.", "structure": {"cell": {"a": 6.836, "b": 4.38, "c": 9.915, "beta": 107.78}, "sites": [["Ba", "2e", 0.2047, 0.25, 0.4275], ["Ba", "2e", 0.7157, 0.25, 0.9314], ["Al", "2e", 0.666, 0.25, 0.276], ["Ge", "2e", 0.1583, 0.25, 0.7835]], "relaxed_in": "r²SCAN", "starting_structure": "a calculated one from the Alexandria database"}, "values": {"mean_charges_e": {"Ba": 1.12, "Al": -0.2, "Ge": -2.04}, "mean_basin_volumes_Å3": {"Ba": 33.1, "Al": 32.5, "Ge": 42.7}}, "ground_state": {"method": "r²SCAN", "program": "our DFT code", "energy_above_hull_meV_per_atom": 50, "magnetic_order": "ferromagnetic", "kind_of_order_is_decided_in_this_method": false}, "notes_on_the_results": {"notes": ["The remaining notes are on the crystal's structure and ground state.", "The magnetic order is undecided, since a rougher run with opposed spins, which are slight within the atomic spheres, ended near or below parallel spins and wasn't followed up. DFT often gives a metal weak moments that the real one lacks, so this one's may not be real."]}, "run_times": {"this_property": ["Our DFT code, r²SCAN single point with Bader charges (8 atoms, 324 k-points, spin-polarised): 23 s on 16 vCPUs (AMD EPYC)."]}}